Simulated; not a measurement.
{"formula": "KUBr6", "space_group": "C2/m", "property": "band gap", "method": {"name": "HSE06, without phonons or spin–orbit coupling", "program": "dft", "known_error": "We have no test on such magnets, and in our tests on four magnetic dioxides of actinides HSE06 missed the measured gap by 0.3 eV on average."}, "notes": ["Whether the gap is direct is judged in the zone of the magnetic cell, which is twice as large as the crystal's primitive cell and folds its bands.", "Spin–orbit coupling, which is left out, splits a partly filled f shell, and may change this gap markedly.", "The remaining notes are on the crystal's structure and ground state.", "A partly filled 5f shell has several states in r²SCAN, and a calculation can end in one that is up to 0.1 eV per atom above the lowest, with another gap and another ranking of the magnetic orders.", "The ground state's moments on uranium are the spins alone, without the orbital moments that spin–orbit coupling brings. The real moments on uranium, and their order, may be quite different, or they may vanish.", "r²SCAN puts the filled 5f levels of uranium too high and the empty ones too low, so the real gap may be much wider than r²SCAN's, as it was by 1.5 to 2 eV in our tests of three dioxides.", "r²SCAN+rVV10 can choose the wrong magnetic order, or give one to a crystal that really has none."], "structure": {"cell": {"a": 7.994, "b": 11.066, "c": 6.749, "beta": 104.19}, "sites": [["K", "2a", 0, 0, 0], ["U", "2d", 0, 0.5, 0.5], ["Br", "4i", 0.2224, 0, 0.6547], ["Br", "8j", 0.1479, 0.3293, 0.7692]], "relaxed_in": "r²SCAN+rVV10", "starting_structure": "a calculated one from the Alexandria database"}, "values": {"band_gap_eV": 2.77, "gap_type": "direct", "least_direct_gap_eV": 2.77, "band_gap_with_spin_orbit_eV": null}, "ground_state": {"method": "r²SCAN+rVV10", "program": "dft", "energy_above_hull_meV_per_atom": 0, "band_gap_eV": 1.59, "band_gap_with_spin_orbit_eV": 1.34, "magnetic_order": "antiferromagnetic"}, "notes_on_the_results": {"notes": ["HSE06 with spin–orbit coupling isn't set up here for magnets. The change that the coupling makes in r²SCAN+rVV10 would leave a gap of 2.52 eV, but what it does to this partly filled shell there needn't hold in HSE06."]}, "run_times": {"this_property": ["HSE06 single point with band energies, 2 runs (16 atoms, 12 k-points, bands at 7 k-points, spin-polarised): 6.6 to 11 min each on 16 vCPUs (Intel Xeon).", "PBEsol+U single point, 2 runs (16 atoms, 6 k-points, spin-polarised): 23 to 28 s each on 4 vCPUs (Intel Xeon).", "PBEsol+U search for the lowest filling of the orbitals (16 atoms, 6 k-points, spin-polarised, light settings): 69 s on 4 vCPUs (Intel Xeon).", "Together these used 4.7 vCPU-hours."]}}